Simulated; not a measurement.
{"formula": "YAsS3", "space_group": "Ama2", "property": "Raman spectrum", "method": {"name": "harmonic modes at Γ, from force constants by displacements in r²SCAN+rVV10, and Born charges and Raman tensors by perturbation theory in r²SCAN, with Placzek's formula for a powder's areas at 532 nm and 300 K, off resonance", "program": "The DFT code, with our own scripts for the modes, their symmetries and their areas", "known_error": "In our tests on 40 insulators, half of 110 measured Raman lines were met within 1.4%, and nine in ten within 7%; the line of largest area was the one that is measured strongest in 8 of 10 crystals (whose spectra we took from memory), and no efficiency was set against a measured one."}, "notes": ["Strongest means of largest area. Widths aren't calculated, and a narrow line may stand taller.", "Only a few kinds of bond are examined in naming a mode's motion, so it may also stretch others.", "Polar modes are given at their transverse frequencies, with only the Raman area that is scattered within about 15 cm⁻¹ of those. Their longitudinal and oblique waves scatter at other frequencies, and are left out of the lines, the total and the shares.", "Stability away from Γ wasn't calculated.", "The remaining notes are on the crystal's structure and ground state.", "The gap in r²SCAN+rVV10 is typically 20 to 30% too narrow, by our tests."], "caution": "Some of these results are doubtful; see the notes after them.", "values": {"lines_allowed_by_symmetry": 27, "strongest_line_cm-1": 316, "strongest_line_percent_of_area": 35, "strongest_line_efficiency_1e-9_per_cm_per_sr": 15000, "total_efficiency_1e-9_per_cm_per_sr": 43000, "lines": [{"frequency_cm-1": 48, "symmetry": "B1", "area_percent_of_strongest": null, "kinetic_energy_and_motion": "Y 45%, S 45%"}, {"frequency_cm-1": 63, "symmetry": "B2", "area_percent_of_strongest": 15, "kinetic_energy_and_motion": "As 61%, S 36%; shifts AsS₃ groups"}, {"frequency_cm-1": 65, "symmetry": "A2", "area_percent_of_strongest": "<1", "kinetic_energy_and_motion": "Y 52%, S 44%"}, {"frequency_cm-1": 80, "symmetry": "A1", "area_percent_of_strongest": 19, "kinetic_energy_and_motion": "As 44%, S 35%, Y 21%; shifts AsS₃ groups"}, {"frequency_cm-1": 85, "symmetry": "B2", "area_percent_of_strongest": 3, "kinetic_energy_and_motion": "S 66%, Y 31%"}, {"frequency_cm-1": 95, "symmetry": "A2", "area_percent_of_strongest": "<1", "kinetic_energy_and_motion": "As 58%, S 32%"}, {"frequency_cm-1": 103, "symmetry": "A1", "area_percent_of_strongest": 27, "kinetic_energy_and_motion": "S 52%, As 42%"}, {"frequency_cm-1": 116, "symmetry": "B1", "area_percent_of_strongest": "<1", "kinetic_energy_and_motion": "Y 46%, S 37%, As 17%"}, {"frequency_cm-1": 124, "symmetry": "A2", "area_percent_of_strongest": "<1", "kinetic_energy_and_motion": "S 75%, Y 17%"}, {"frequency_cm-1": 136, "symmetry": "B2", "area_percent_of_strongest": 2, "kinetic_energy_and_motion": "As 41%, Y 38%, S 20%"}, {"frequency_cm-1": 149, "symmetry": "B1", "area_percent_of_strongest": "<1", "kinetic_energy_and_motion": "S 47%, Y 43%"}, {"frequency_cm-1": 155, "symmetry": "A1", "area_percent_of_strongest": "<1", "kinetic_energy_and_motion": "S 67%, Y 18%, As 15%; bends AsS₃ groups"}, {"frequency_cm-1": 170, "symmetry": "B2", "area_percent_of_strongest": "<1", "kinetic_energy_and_motion": "S 69%, Y 26%"}, {"frequency_cm-1": 192, "symmetry": "A1", "area_percent_of_strongest": "<1", "kinetic_energy_and_motion": "S 74%, As 21%; bends AsS₃ groups"}, {"frequency_cm-1": 208, "symmetry": "B2", "area_percent_of_strongest": 5, "kinetic_energy_and_motion": "Y 50%, S 41%"}, {"frequency_cm-1": 245, "symmetry": "B1", "area_percent_of_strongest": "<1", "kinetic_energy_and_motion": "S 82%, Y 16%; turns AsS₃ groups"}, {"frequency_cm-1": 263, "symmetry": "A2", "area_percent_of_strongest": "<1", "kinetic_energy_and_motion": "S 90%; turns AsS₃ groups"}, {"frequency_cm-1": 283, "symmetry": "B1", "area_percent_of_strongest": 5, "kinetic_energy_and_motion": "S 78%; bends AsS₃ groups"}, {"frequency_cm-1": 284, "symmetry": "A2", "area_percent_of_strongest": 3, "kinetic_energy_and_motion": "S 89%; bends AsS₃ groups"}, {"frequency_cm-1": 285, "symmetry": "B2", "area_percent_of_strongest": 12, "kinetic_energy_and_motion": "S 73%; stretches Y–S"}, {"frequency_cm-1": 287, "symmetry": "A1", "area_percent_of_strongest": 14, "kinetic_energy_and_motion": "S 73%; stretches Y–S"}, {"frequency_cm-1": 313, "symmetry": "A1", "area_percent_of_strongest": 58, "kinetic_energy_and_motion": "S 83%, As 17%; stretches As–S antisymmetrically"}, {"frequency_cm-1": 316, "symmetry": "B2", "area_percent_of_strongest": 100, "kinetic_energy_and_motion": "S 80%, As 16%; stretches As–S antisymmetrically"}, {"frequency_cm-1": 331, "symmetry": "B1", "area_percent_of_strongest": 8, "kinetic_energy_and_motion": "S 74%, As 25%; stretches As–S antisymmetrically"}, {"frequency_cm-1": 362, "symmetry": "A2", "area_percent_of_strongest": "<1", "kinetic_energy_and_motion": "S 70%, As 30%; stretches As–S antisymmetrically"}, {"frequency_cm-1": 369, "symmetry": "A1", "area_percent_of_strongest": 7, "kinetic_energy_and_motion": "S 79%, As 21%; stretches As–S symmetrically"}, {"frequency_cm-1": 370, "symmetry": "B2", "area_percent_of_strongest": 4, "kinetic_energy_and_motion": "S 78%, As 21%; stretches As–S symmetrically"}], "optical_modes_by_where_symmetry_allows_them": {"Raman": "6A2", "Raman and infrared": "7A1 + 6B1 + 8B2"}, "mean_electronic_permittivity": 5.82}, "structure": {"cell": {"a": 10.147, "b": 7.558, "c": 7.006}, "sites": [["Y", "4a", 0, 0, 0], ["As", "4b", 0.25, 0.1793, 0.3726], ["S", "4b", 0.25, 0.3858, 0.6089], ["S", "8c", 0.0794, 0.2913, 0.2028]], "relaxed_in": "r²SCAN+rVV10", "starting_structure": "a calculated one from the Alexandria database"}, "ground_state": {"method": "r²SCAN+rVV10", "program": "dft", "energy_above_hull_meV_per_atom": 82, "magnetic_order": "none"}, "notes_on_the_results": {"notes": ["Its lines under 50 cm⁻¹ aren't counted among the strongest, in the shares or in the efficiencies. They lie close to the laser's own line, and their areas go nearly as the inverse square of an unsure frequency. As calculated, and in percent of the strongest line above 50 cm⁻¹, the area is under 1 at 48 cm⁻¹.", "In the vibration at 316 cm⁻¹, with the largest move of an atom taken as 0.1 Å, the first-order changes of length include −0.13 to +0.13 Å for As–S (2.26 to 2.28 Å long) and −0.04 to +0.04 Å for Y–S (2.73 to 2.79 Å long, and changing most at 2.73).", "For the three strongest lines above 50 cm⁻¹, the sites with at least 15% of the kinetic energy are: S1 (63%), S2 (17%) and As (16%) in the B2 line at 316 cm⁻¹; S1 (65%), S2 (18%) and As (17%) in the A1 line at 313 cm⁻¹; S1 (52%) and As (42%) in the A1 line at 103 cm⁻¹. An element's sites are numbered in the structure's order.", "With a least direct gap of only 1.84 eV in r²SCAN+rVV10, the Raman strengths are rough, and in our test a gap of 1.2 eV gave ZnO the wrong strongest line. They grow fast as a gap narrows, so any error in the gap shows in them, and a laser of 2.33 eV that is near the real gap, or above it, gives other strengths, by resonance."]}, "run_times": {"this_property": ["r²SCAN+rVV10 finite-difference Γ-point phonons with their ground state (10 atoms, 72 k-points): 60 s on 16 vCPUs (AMD EPYC).", "r²SCAN DFPT permittivity and Born charges with their ground state (10 atoms, 72 k-points, further k-points of its own for the field's response): 30 s on 16 vCPUs (AMD EPYC).", "r²SCAN DFPT Raman tensors and χ⁽²⁾ with their ground state (10 atoms, 75 k-points, 500-point k-mesh for the density and further k-points of its own for the field's response): 4.0 min on 16 vCPUs (AMD EPYC).", "Together these used 88 vCPU-minutes."]}}